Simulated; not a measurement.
{"formula": "AgAsSe", "space_group": "Pnma", "property": "optical response and colour of a metal", "method": {"name": "r²SCAN+rVV10", "program": "dft", "known_error": "In our tests on 21 metals, its reflectance near 633 nm missed the measured one by 4 percentage points in the median, but by 19 to 28 in copper, TiN and AuAl₂, and in an earlier test by 38 in VN."}, "notes": ["The spectrum is that of independent particles, without local fields or spin–orbit coupling. The free electrons' damping isn't calculated, but taken as 0.1 eV. The transitions between bands are smeared by 0.1 eV, and their lifetimes, which would smooth peaks and dips, are left out.", "A reflectance is a flat surface's at normal incidence, and the colour is that of its mirror reflection in daylight. They and ε are means over polarisations. The film is free-standing and has that mean ε, and the sunlight is AM1.5G. The sphere is far smaller than the wavelength, and a value for a range is a mean over photon energy.", "r²SCAN+rVV10 puts the filled d bands of Ag too high, so any transitions from them begin too low, in a true metal by some tenths of an eV.", "The remaining notes are on the crystal's structure and ground state.", "r²SCAN+rVV10 puts Cu's and Ag's filled d levels too high, so such a compound's gap is typically 0.6 to 1.1 eV too narrow, and can close."], "caution": "Some of these results are doubtful; see the notes after them.", "values": {"unscreened_plasma_energy_of_free_electrons_eV": null, "polarisation_of_plasmon_and_onset": "none, as they are those of the mean ε", "lowest_plasmon_eV": null, "interband_onset_eV": null, "reflectance_percent": {"450 nm": 37, "550 nm": 35, "633 nm": 33, "650 nm": 33}, "permittivity_at_633_nm": {"ε1": 11, "ε2": 6.2}, "interband_ε2": {"0.5 eV": 3.9, "0.75 eV": 3.9, "1 eV": 4.4, "1.25 eV": 5.8, "1.5 eV": 5.8, "2 eV": 6.3, "3 eV": 9.6, "5 eV": 5.7}, "colour_CIELAB": {"L*": 66, "a*": -2, "b*": -2, "C*": 3}, "sunlight_absorbed_by_an_opaque_piece_percent": 66, "daylight_through_a_10_nm_film_percent": 42, "width_of_hyperbolic_range_eV": 0.01, "absorption_of_a_small_sphere_in_water_um2_per_um3": {"400 to 700 nm": 9.8, "700 to 1350 nm": 3.3}, "mean_interband_ε2_from_800_to_2500_nm": 4.8}, "structure": {"cell": {"a": 12.335, "b": 3.944, "c": 6.188}, "sites": [["Ag", "4c", 0.1579, 0.25, 0.0788], ["As", "4c", 0.0121, 0.25, 0.3721], ["Se", "4c", 0.3404, 0.25, 0.2985]], "relaxed_in": "r²SCAN+rVV10", "starting_structure": "a calculated one from the Materials Project"}, "ground_state": {"method": "r²SCAN+rVV10", "program": "dft", "energy_above_hull_meV_per_atom": 48, "magnetic_order": "none"}, "notes_on_the_results": {"notes": ["In this method it is a semimetal, whose few free carriers depend on how the Fermi level is smeared. Their plasma energy comes out about 1.0 eV (0.5 along a, 1.6 along b and 0.6 along c), which is too rough to count as a value, and the plasmon gets none either.", "Up to 8 eV, the mean ε₂ of the transitions between bands has local peaks of 11 at 2.6 eV, 11 at 4.0 eV and 6.8 at 7.1 eV. It is already over 1 at 0.3 eV, the lowest energy that is looked at, so no onset is given.", "At 633 nm, depending on the polarisation, it reflects 34% along a, 30% along b and 34% along c, a contrast of 5 points by the unrounded values.", "The absorption of a small sphere of it in water has no strong, clear peak between 0.5 and 5 eV, but rises to 56 μm² per μm³ by 5 eV. The sphere's plasmon needs ε₁ near −3.5 and a small ε₂.", "From 7.04 eV to 7.65 eV, ε₁ is negative for one polarisation and positive for another, and that is the widest of several such stretches. But to count as hyperbolic it has to be larger in size than ε₂ in both, and no such range is 0.05 eV wide. Within that stretch it comes nearest at 7.22 eV, where ε is −0.72 + 7.2i along a, 0.81 + 7.6i along b and 0.16 + 5.2i along c."]}, "run_times": {"this_property": ["r²SCAN+rVV10 single point with independent-particle optics (12 atoms, 216 k-points, 84 empty bands): 18 min on 16 vCPUs (AMD EPYC)."]}}